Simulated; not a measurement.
{"formula": "KLaGeS4", "space_group": "P2_1", "property": "refractive index and optical absorption", "method": {"name": "r²SCAN+rVV10 by independent particles, moved to HSE06's gap, without excitons, local fields, phonons or spin–orbit coupling", "program": "dft", "known_error": "In our tests on 54 crystals with direct gaps over 1.2 eV, it missed the refractive index measured below the gap by 3% on average, while Abbe numbers were about a quarter too high, and absorption near the edge was often only half the measured."}, "notes": ["r²SCAN+rVV10 misplaces the f levels of La, so the transitions from or to them are unreliable.", "The onsets share the error of HSE06's gap. In our tests on 150 semiconductors to which it gave 1 to 4 eV, HSE06 missed the measured gap by 0.3 eV on average, and was up to about 1 eV too narrow in ionic ones.", "Coordinates of k are in the reciprocal axes of the conventional cell.", "The remaining notes are on the crystal's structure and ground state.", "The gap in r²SCAN+rVV10 is typically 20 to 30% too narrow, by our tests."], "values": {"refractive_index_at_long_wavelengths": 2.2, "electronic_permittivity": 4.85, "refractive_index_at_589_nm": 2.3, "refractive_index_at_589_nm_by_polarisation": {"nearly perpendicular to the ab plane": 2.24, "along b": 2.3, "at 6° from a": 2.34}, "birefringence_at_long_wavelengths": 0.083, "birefringence_at_589_nm": 0.102, "abbe_number": 18, "onset_of_direct_absorption_at_1_per_μm_eV": 3.75, "onset_above_band_gap_eV": 0.41, "onset_of_direct_absorption_at_10_per_μm_eV": 4.23, "direct_absorption_at_589_nm_per_μm": 0, "efficiency_of_an_ideal_solar_cell_0.5_μm_thick_by_direct_absorption_percent": 0.6}, "structure": {"cell": {"a": 6.664, "b": 6.704, "c": 8.609, "beta": 107.6}, "sites": [["K", "2a", 0.2311, 0, 0.4347], ["La", "2a", 0.2674, 0.0132, 0.9451], ["Ge", "2a", 0.2837, 0.4869, 0.1884], ["S", "2a", 0.0865, 0.4844, 0.3496], ["S", "2a", 0.0912, 0.4485, 0.9292], ["S", "2a", 0.481, 0.7438, 0.7661], ["S", "2a", 0.4853, 0.7549, 0.2217]], "relaxed_in": "r²SCAN+rVV10", "starting_structure": "a calculated one from the Materials Project"}, "ground_state": {"method": "r²SCAN+rVV10", "program": "dft", "energy_above_hull_meV_per_atom": 0, "magnetic_order": "none"}, "notes_on_the_results": {"notes": ["Every transition is moved up by 0.65 eV, which makes the least direct gap 3.50 eV, as in HSE06. The band gap in HSE06 is 3.34 eV, and without phonons nothing is absorbed between the two.", "The transition across r²SCAN+rVV10's least direct gap, at a point near k = (0.09, 0, −0.13), is weak: its Kane energy 2|p|²/m is 0.09 eV, as a mean over polarisations. The first transition at that point whose mean Kane energy is 1 eV or more lies 0.31 eV higher.", "Some polarisation reaches 1 per μm at 3.59 eV, and at 3.85 eV all of them do, a spread of 0.26 eV. The first polarisation lies along b and the last at 47° from a, 90° apart. In between, the strongest absorption falls back to 0.85 per μm, at 3.68 eV.", "Up to 11 eV, the mean ε₂, smoothed, has a peak of 9.6 at 7.1 eV."]}, "run_times": {"this_property": ["HSE06 single point with band energies (14 atoms, 24 k-points, bands at 6 k-points): 35 s on 16 vCPUs (AMD EPYC).", "r²SCAN+rVV10 single point with independent-particle optics, 2 runs (14 atoms, 54 k-points): 58 s (1 k-point for the optics, 53 empty bands) and 13 min (91 empty bands) on 4 vCPUs (AMD EPYC).", "Together these used 65 vCPU-minutes."]}}